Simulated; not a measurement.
{"film": "amorphous SiOₓ with x = 1.75", "guest": "Ba", "method": "Plane-wave PAW DFT in our DFT code, at Γ, in fixed periodic cells with one added atom of the guest. Many starts were proposed by a learned potential, and r²SCAN found every structure here, with a cutoff of 330 eV, coarse grids and a held total spin. Energies are single points at those structures, with a free spin and the program's search for lower electronic states, in r²SCAN, r²SCAN+rVV10 and PBEsol at 570 eV, and in HSE06 and DD-PBE0 at 510 eV. (The cutoffs are smooth, and the program's warnings quote their upper ends, 10% higher.) Another method may prefer another site, spin or path than r²SCAN's. DD-PBE0 is PBE0 with 1/ε∞ of exact exchange, here 0.43. A full shell with a wide gap was tested for a magnetic state only in r²SCAN. There is no spin–orbit coupling, and no thermal or zero-point term. A cell's highest filled and lowest empty Kohn–Sham levels are given where they lie at the guest, shifted for its images, which can put them outside the gap.", "cells": "The film is modelled by 5 periodic cells, with no surface, which were chosen from 12 for a low energy and a wide gap. Each was built from chosen groups, with no dangling bond, by Wooten, Winer and Weaire's bond switching on our own rough springs, at a chosen 2.2 g/cm³, so its chemistry is assumed, and a deposited film has more defects. The learned potential PET-MAD-S 1.6 then relaxed each, with or without a brief anneal, and kept whichever of 30 or more local disturbances lowered it, and r²SCAN+rVV10 relaxed it to zero stress. This record uses 2 of them.", "check_against_measurements": "We found no measured energy of solution or charge level to check these against. Ten ions' bonds in silica, two silicate glasses and As₂Se₃ were a mean of 3.7% from those in X-ray absorption, and mostly too long, which missed our mark of 3%. The measured ions have compensating charges nearby, which these lack, and six are in a glass of another composition.", "known_errors": "Cells scatter by a median 0.14 eV, and in 10 trials another seed's first search moved the stablest energy by a mean of 0.15 eV (each about 6% of a typical one), and at worst by 0.65 eV. In cells four times as large, 9 energies at charge +1 moved by a mean of 0.02 eV (about 1%), 16 at +2 by 0.10 eV (2%), and 10 at higher charges by 0.25 eV (5%), and at worst by 0.53 eV. About a tenth of charged sites have a potential that is centred away from the guest, and can be further off. VASP's r²SCAN, at the same structures, differed from 21 energies of solution by a mean of 0.04 eV (1.5%). A search twice as hard found a site over 0.1 eV lower for 16 of 81 charges, and ended that much higher for 3. Real films have rarer and deeper sites, and other defects, than a few small cells do, and their density may differ.", "film_alone": {"atoms_in_a_cell": {"Si": 40, "O": 70}, "density_g_per_cm3": 2.28, "r²SCAN_permittivity_at_Γ_as_a_median_of_three_cells": {"static": 4.16, "optical": 2.35}, "gap_at_Γ_eV": {"r²SCAN": 4.88, "r²SCAN+rVV10": 4.83, "PBEsol": 4.38, "HSE06": 5.78, "DD-PBE0": 8.06}}, "definitions": "An energy of solution is that of moving one atom from its own crystal (bcc Ba, relaxed in each semilocal method on a dense mesh), or from the vacuum, to the lowest site found in a cell. Any electrons go to or from the middle of that method's gap. A real contact sets another Fermi level, and each eV higher adds the charge × 1 eV, so a negative energy needn't mean that the metal dissolves. A charge is the whole cell's, and needn't be the guest's oxidation state. Its images are corrected by Kumagai and Oba's scheme. Charges from 0 to +2 were tried. A learned potential relaxed over 100 starts in a cell, in its voids and its bonds, and at each charge r²SCAN relaxed the lowest few and some others. The guest replaces no atom, so a slow reaction with the film could end lower. A charge has values only if r²SCAN leaves no loose electron, hole or spin in the film in at least half of the cells, though the film's own bonds may take up or give a pair of electrons. A level under 0 or over the gap lies in a band. Two of the film's atoms count as bonded up to 0.33 Å over their covalent radii's sum, unless both are Si, Ge, B or P and they share two or more N, O or C neighbours. A bond is listed as broken or made only if their distance also changes by over 0.5 Å, and a metal's contacts with metals, Si or Ge aren't listed.", "stablest_charge_at_mid-gap": {"r²SCAN": "+2", "r²SCAN+rVV10": "+2", "PBEsol": "+2", "HSE06": "+2", "DD-PBE0": "+2"}, "its_mean_energy_of_solution_eV": {"from_its_crystal": {"r²SCAN": -1.48, "r²SCAN+rVV10": -1.72, "PBEsol": -1.21}, "from_the_free_atom": {"r²SCAN": -3.49, "r²SCAN+rVV10": -3.92, "PBEsol": -3.33, "HSE06": -3.18, "DD-PBE0": -3.52}}, "references'_moments_μB": {"an_atom_of_its_crystal": {"r²SCAN": 0.0, "r²SCAN+rVV10": 0.1, "PBEsol": 0.0}}, "mean_charge_levels_over_the_valence_edge_eV": {"r²SCAN": {"+2/0": 2.73}, "r²SCAN+rVV10": {"+2/0": 2.71}, "PBEsol": {"+2/0": 2.43}, "HSE06": {"+2/0": 3.31}, "DD-PBE0": {"+2/0": 4.65}}, "methods_agree_on": {"the_stablest_charge": true, "the_sign_from_its_crystal": true, "the_sign_from_the_free_atom": true}, "by_charge": {"0": {"mean_from_its_crystal_eV": {"r²SCAN": -0.89, "r²SCAN+rVV10": -1.13, "PBEsol": -0.72}, "mean_from_the_free_atom_eV": {"r²SCAN": -2.9, "r²SCAN+rVV10": -3.33, "PBEsol": -2.84, "HSE06": -2.34, "DD-PBE0": -2.26}, "r²SCAN_lowest_sites": {"cell 1": {"from_its_crystal_eV": -0.68, "film's_bonds_changed": {"broken": {"Si–O": 1}}, "neighbours_Å": "O 2.34, O 2.58, O 2.82, O 2.93, O 3.10, O 3.33", "cell's_moment_μB": 0, "highest_filled_level": {"over_the_film's_valence_edge_eV": 1.92, "share_on_the_guest": 0.0}, "atoms_within_3.6_Å_of_the_guest_xyz": "O 1.57 -0.51 -1.67; O -0.98 -2.32 -0.55; O -1.81 -0.47 -2.11; O -1.59 2.44 -0.31; O -1.41 0.42 2.73; O 0.81 3.19 0.55; Si -0.35 3.49 -0.56; O 1.05 0.97 3.26"}, "cell 2": {"from_its_crystal_eV": -1.1, "film's_bonds_changed": {"broken": {"Si–O": 1}}, "neighbours_Å": "O 2.35, O 2.79, O 2.91, O 3.24, O 3.35, O 3.37", "cell's_moment_μB": 0, "highest_filled_level": {"over_the_film's_valence_edge_eV": 2.15, "share_on_the_guest": 0.08}, "atoms_within_3.6_Å_of_the_guest_xyz": "O 0.74 0.34 2.20; O -0.76 2.48 1.02; O 2.10 -1.81 -0.89; Si 0.81 2.98 0.47; O 2.35 0.30 -2.22; O -3.28 0.22 0.67; O 0.81 -3.17 0.79; O -2.86 -0.12 -1.93; O -0.78 0.46 -3.35"}}}, "+1": {"mean_from_its_crystal_eV": {"r²SCAN": -1.03, "r²SCAN+rVV10": -1.3, "PBEsol": -0.74}, "mean_from_the_free_atom_eV": {"r²SCAN": -3.04, "r²SCAN+rVV10": -3.5, "PBEsol": -2.85, "HSE06": -2.49, "DD-PBE0": -2.63}, "r²SCAN_lowest_sites": {"cell 1": {"from_its_crystal_eV": -0.58, "charge_correction_in_that_eV": 0.49, "film's_bonds_changed": "none", "neighbours_Å": "O 2.95, O 3.00, O 3.03, O 3.08, O 3.10, O 3.17, O 3.21, O 3.31", "cell's_moment_μB": 1.0, "guest's_Hirshfeld_moment_μB": 0.55, "highest_filled_level": {"over_the_film's_valence_edge_eV": 3.4, "share_on_the_guest": 0.46}, "atoms_within_3.6_Å_of_the_guest_xyz": "O -2.92 0.14 0.34; O 0.34 2.91 -0.69; O -1.04 -2.54 1.28; O 2.22 0.02 -2.14; O 1.50 -2.46 1.15; O 3.12 0.49 0.27; O -2.11 2.29 -0.80; O 1.00 -2.14 -2.31"}, "cell 2": {"from_its_crystal_eV": -1.48, "charge_correction_in_that_eV": 0.51, "film's_bonds_changed": "none", "neighbours_Å": "O 2.67, O 2.85, O 2.92, O 2.95, O 3.11, O 3.13", "cell's_moment_μB": 1.0, "guest's_Hirshfeld_moment_μB": 0.16, "atoms_within_3.6_Å_of_the_guest_xyz": "O -2.51 0.71 -0.54; O 1.80 0.24 2.20; O 1.38 -2.55 -0.38; O -0.08 2.95 0.08; O 2.24 2.12 0.38; O -0.18 -1.34 2.82; Si -2.87 1.86 0.75"}}}, "+2": {"mean_from_its_crystal_eV": {"r²SCAN": -1.48, "r²SCAN+rVV10": -1.72, "PBEsol": -1.21}, "mean_from_the_free_atom_eV": {"r²SCAN": -3.49, "r²SCAN+rVV10": -3.92, "PBEsol": -3.33, "HSE06": -3.18, "DD-PBE0": -3.52}, "r²SCAN_lowest_sites": {"cell 1": {"from_its_crystal_eV": -1.25, "charge_correction_in_that_eV": 1.7, "film's_bonds_changed": "none", "neighbours_Å": "O 2.80, O 2.81, O 2.86, O 2.96, O 3.06, O 3.13, O 3.13, O 3.16, O 3.18", "cell's_moment_μB": 0, "lowest_empty_level": {"over_the_film's_valence_edge_eV": 3.26, "share_on_the_guest": 0.3}, "atoms_within_3.6_Å_of_the_guest_xyz": "O -0.82 -2.65 -0.38; O 2.34 -0.47 1.48; O -0.71 1.92 2.00; O 1.44 -1.29 -2.24; O -0.61 0.20 -2.99; O 1.76 2.03 1.59; O -2.38 -1.15 -1.68; O 1.42 -2.74 0.69; O 1.73 1.19 -2.38; Si 1.00 -0.01 -3.18"}, "cell 2": {"from_its_crystal_eV": -1.7, "charge_correction_in_that_eV": 1.71, "film's_bonds_changed": "none", "neighbours_Å": "O 2.79, O 2.89, O 2.92, O 2.96, O 2.96, O 2.99, O 3.14", "cell's_moment_μB": 0, "atoms_within_3.6_Å_of_the_guest_xyz": "O 2.03 -1.89 -0.25; O 2.33 0.07 -1.70; O -2.61 -0.43 -1.24; O -0.68 0.17 -2.88; O 1.54 1.44 2.08; O -0.78 2.25 1.81; O 0.88 3.01 -0.01; Si 0.74 2.83 1.61; Si -1.97 -0.85 -2.71; O -3.22 0.05 1.27; O 0.59 -3.24 1.32"}}}}, "doubts": ["Some of these results are doubtful; see the notes after them."], "notes_on_the_results": {"doubts": ["At charge +1 in cell 2, in r²SCAN, r²SCAN+rVV10, PBEsol and HSE06, an electron lies in the film, away from the guest.", "At charge +1 in cell 2, in DD-PBE0, much of the spin lies in the film, away from the guest."]}, "run_times": ["the guest's starting places, by geometry alone, 2 runs: 8 to 9 s each on 4 vCPUs (AMD EPYC 9755).", "relaxations with a learned potential, and not DFT, 12 runs (111 atoms): 5 to 27 s each on one shared H100.", "relaxations at each charge, in r²SCAN at the searches' cutoff, in our DFT code, 2 runs (111 atoms): 39 to 55 s each on one H100.", "single points in r²SCAN, then r²SCAN+rVV10, then PBEsol, with the search for lower states, in our DFT code, 8 runs (110 to 111 atoms): 52 to 189 s each on 8 vCPUs (AMD EPYC, AMD EPYC 9755).", "single points in HSE06, then DD-PBE0, with the search for lower states, in our DFT code, 2 runs (110 atoms): 16 to 18 s each on one H200.", "single points in HSE06, then DD-PBE0, with the search for lower states, in our DFT code, 6 runs (111 atoms): 14 to 23 s each on one H100.", "relaxations of the film with the guest taken out, in r²SCAN at the searches' cutoff, in our DFT code, 2 runs (110 atoms): 225 to 245 s each on 4 vCPUs (AMD EPYC 9755).", "the free atom in r²SCAN, in our DFT code (1 atoms): 441 s on 8 vCPUs (AMD EPYC).", "the free atom in r²SCAN+rVV10, in our DFT code (1 atoms): 303 s on 8 vCPUs (AMD EPYC).", "the free atom in PBEsol, in our DFT code (1 atoms): 15 s on 8 vCPUs (AMD EPYC).", "the free atom in HSE06, in our DFT code (1 atoms): 33 s on 8 vCPUs (AMD EPYC).", "the free atom in DD-PBE0, in our DFT code (1 atoms): 78 s on 8 vCPUs (AMD EPYC 9755).", "the guest's own crystal, relaxed in r²SCAN, in our DFT code (1 atoms): 53 s on 8 vCPUs (AMD EPYC).", "the guest's own crystal, relaxed in r²SCAN+rVV10, in our DFT code (1 atoms): 241 s on 8 vCPUs (AMD EPYC).", "the guest's own crystal, relaxed in PBEsol, in our DFT code (1 atoms): 17 s on 8 vCPUs (AMD EPYC)."]}